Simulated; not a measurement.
{"material": "amorphous Ge₄₃As₉Te₂₅Se₂₃", "nominal_atomic_percent": {"As": 9.0, "Ge": 43.0, "Se": 23.0, "Te": 25.0}, "how_its_cells_were_made": "A learned potential (a NEP) cooled 6 melts of about 100 atoms (starting temperature 1200 K) at 0.7 K/ps, under 0.3 GPa, and another, PET-MAD, annealed them. VASP, in r²SCAN+rVV10 without spin, then relaxed each glass's atoms and volume at 0 K. The melts were cooled under a load, which was chosen to bring six trial glasses near their measured densities. So fast a quench leaves more disorder than a real glass has, and the composition may really crystallise or unmix.", "cell": "Number 1 of 6. One cell's values scatter about the glass's.", "atoms_in_the_cell": {"As": 8, "Ge": 43, "Se": 23, "Te": 25}, "structure": {"method": "A learned potential's quench, last relaxed in r²SCAN+rVV10 by our DFT code.", "cubic_cell_side_angstrom": 14.151, "positions_angstrom": {"As": [[8.32, 7.79, 13.96], [14.01, 8.56, 2.56], [3.37, 13.68, 2.86], [7.31, 6.82, 1.9], [6.82, 6.96, 12.13], [8.79, 7.12, 10.54], [11.35, 6.61, 1.34], [9.91, 5.81, 13.67]], "Ge": [[11.72, 4.31, 1.99], [7.08, 0.22, 9.97], [6.65, 2.84, 8.74], [6.07, 0.22, 6.55], [4.32, 2.3, 0.23], [7.09, 11.01, 10.37], [3.1, 7.07, 8.12], [10.53, 3.71, 8.47], [7.32, 12.06, 13.1], [12.61, 12.31, 1.28], [3.46, 7.89, 1.1], [3.44, 3.57, 5.65], [3.07, 6.97, 11.76], [11.97, 9.87, 1.68], [6.96, 4.27, 4.64], [7.3, 9.91, 6.0], [3.18, 11.54, 4.04], [7.49, 7.4, 8.47], [2.63, 2.94, 10.33], [9.55, 7.22, 2.88], [0.16, 1.49, 2.61], [11.96, 9.55, 13.24], [1.84, 10.81, 13.47], [6.2, 5.22, 8.09], [13.54, 12.62, 6.88], [5.23, 10.5, 3.18], [0.37, 4.73, 9.23], [10.62, 1.2, 0.57], [10.63, 12.88, 10.49], [6.85, 12.43, 3.16], [13.95, 9.66, 10.01], [7.6, 0.87, 0.3], [3.83, 13.66, 12.17], [2.88, 4.34, 0.48], [12.77, 9.07, 6.2], [13.95, 2.04, 12.58], [11.39, 8.1, 10.0], [2.4, 4.82, 2.98], [1.52, 11.36, 7.39], [8.26, 4.73, 1.03], [13.56, 2.25, 8.92], [5.41, 0.21, 4.05], [0.89, 10.41, 3.89]], "Se": [[5.16, 12.71, 10.22], [12.91, 11.34, 4.82], [5.13, 5.51, 5.91], [1.37, 7.38, 9.92], [5.45, 13.46, 14.12], [4.39, 5.49, 9.68], [1.86, 11.02, 9.66], [8.61, 12.7, 8.91], [8.1, 11.99, 5.21], [8.44, 0.08, 12.17], [4.61, 6.04, 0.18], [4.86, 9.82, 0.94], [1.17, 9.21, 6.29], [4.48, 1.9, 11.66], [1.63, 8.29, 13.75], [9.97, 9.55, 3.06], [6.06, 8.67, 4.43], [11.5, 2.15, 10.15], [13.76, 10.92, 12.25], [12.97, 7.4, 4.32], [0.85, 11.82, 1.51], [11.94, 3.23, 14.05], [2.72, 7.27, 3.26]], "Te": [[8.8, 4.5, 10.42], [12.15, 13.67, 13.23], [9.48, 3.39, 3.07], [9.64, 5.87, 5.17], [1.31, 4.5, 12.45], [4.18, 1.86, 7.72], [13.1, 1.04, 6.6], [12.0, 11.34, 8.52], [12.55, 7.22, 12.2], [11.94, 0.22, 2.9], [9.94, 10.47, 11.85], [8.72, 12.28, 1.29], [5.4, 2.59, 3.0], [9.35, 8.33, 6.77], [7.93, 2.3, 6.38], [0.99, 0.65, 10.39], [6.77, 3.46, 13.47], [13.84, 3.97, 3.5], [1.49, 1.12, 0.38], [1.69, 0.61, 4.55], [3.86, 12.03, 6.52], [5.24, 8.98, 11.56], [5.89, 9.56, 8.24], [1.48, 5.2, 6.8], [12.21, 5.99, 8.43]]}}, "density": {"method": "The volume that VASP's r²SCAN+rVV10 gave after the learned potential's quench.", "known_error": "It was about 4% under the measured density in 32 chalcogenide glasses and films.", "g_per_cm3": 5.12}, "thermal_conductivity": {"method": "Calculated by the harmonic theory of Allen and Feldman, in r²SCAN+rVV10 without spin, by our plane-wave PAW DFT code. That relaxed the cell's atoms again at its volume, to 0.003 eV/Å, and found its force constants by perturbation theory, at 300 eV and Γ. They were interpolated to 4×4×4 wavevectors. The long-ranged forces of the Born charges are left out in this cell, where the filled and empty levels at that k-point, which may be a defect's, lie within 0.5 eV, and the levels there are smeared by 0.05 eV. A mode's diffusivity sums its couplings to the others by the heat flux, and we gave that sum's delta function a Gaussian's standard deviation of 0.37 meV, which is four spacings of the lower half of the modes. The modes have Bose–Einstein statistics, and the structure is frozen at every temperature. Anharmonicity, the long free paths of sound waves, any electrons' heat and a film's interfaces are left out.", "known_error": "It usually reads low, and it failed its check on changes. For about 35 chalcogenide glasses and films at room temperature, it gave a median of about 0.75 of the measured value, and 0.6 to 1.15 for eight in ten. Most bulk selenides read about 0.7, as did Ge₂Sb₂Te₅, the best-measured film, while one laboratory's films and two Te-rich glasses mostly read high. It followed the changes among bulk Ge–Ga–Se glasses, but among like tellurides it did worse than assuming none. Other temperatures are unchecked, and many such glasses soften or crystallise below 600 K.", "at_300_k_w_per_m_k": 0.17, "along_x_y_and_z_at_300_k_w_per_m_k": [0.166, 0.176, 0.168], "by_temperature_w_per_m_k": {"100 K": 0.155, "150 K": 0.164, "200 K": 0.167, "250 K": 0.169, "300 K": 0.17, "400 K": 0.171, "500 K": 0.171, "600 K": 0.172}}, "run_times": ["r²SCAN+rVV10 relaxation, perturbation theory and Allen–Feldman sums in our DFT code (99 atoms): 857 s on 16 vCPUs (AMD EPYC)."]}